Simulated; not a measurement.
{"formula": "LaCuTeS", "space_group": "P2_1/c", "property": "large polarons", "method": {"name": "r²SCAN, by Fröhlich's model and Feynman's solution of it, from the band masses, the Born charges and the vibrations at Γ", "program": "dft", "known_error": "In our tests on six simple semiconductors and halides, the electrons' coupling lay within 20% of the value that follows from measurements in five (listed by Devreese, arXiv:cond-mat/0004497) and was half of it in CuCl (whose measured phonon we took from memory), and holes, edges of d or f bands and compounds of Pb, Bi or Po weren't tested."}, "notes": ["Spin–orbit coupling is left out. Where an edge is made of the levels of Te, other than s levels, it can change that carrier's mass severalfold, and the other values change with the mass.", "Masses are in electron masses, at the polar phonons' energy from each band edge, and α is the Fröhlich coupling. The model leaves out short-range forces, which can trap a carrier whatever its α.", "The remaining notes are on the crystal's structure and ground state.", "r²SCAN puts Cu's and Ag's filled d levels too high, so such a compound's gap is typically 0.6 to 1.1 eV too narrow, and can close.", "With spin–orbit coupling a gap in r²SCAN is usually too narrow, so it needn't be nearer the real one than the gap without."], "caution": "Some of these results are doubtful; see the notes after them.", "values": {"electron_frohlich_coupling": 0.856, "electron_polaron_binding_meV": 19, "electron_polaron_mass_m_e": 0.5, "hole_frohlich_coupling": 0.831, "hole_polaron_binding_meV": 19, "hole_polaron_mass_m_e": 0.6, "mean_longitudinal_polar_phonon_meV": 22}, "structure": {"cell": {"a": 6.514, "b": 7.792, "c": 7.512, "beta": 94.69}, "sites": [["La", "4e", 0.1428, 0.0292, 0.2765], ["Cu", "4e", 0.4289, 0.6541, 0.4564], ["Te", "4e", 0.3805, 0.1088, 0.7228], ["S", "4e", 0.0948, 0.7277, 0.4999]], "relaxed_in": "r²SCAN", "starting_structure": "a measured one from the Crystallography Open Database"}, "ground_state": {"method": "r²SCAN", "program": "dft", "energy_above_hull_meV_per_atom": 0, "magnetic_order": "none"}, "notes_on_the_results": {"notes": ["ε∞ is 10.72 and ε₀ is 22.1, and 1/ε∞ − 1/ε₀, as a mean over directions, is 0.0478. The longitudinal polar modes that screen most lie between 9 and 36 meV. One mean stands for them only roughly.", "Electrons, at Γ: the conductivity mass is 0.42, and α uses ⟨√m⟩² = 0.50. Summed over the polar modes, α is 0.86, and with a mean phonon of 22 meV the length √(ħ/2mω) is 18.6 Å. The polaron is bound by 19.3 meV, and its mass is 0.50. With the band's anisotropy, the coupling adds to the polaron's mass, to first order, as α = 1.10 would in a round band. By direction and band, the masses run from about 0.19 to 1.9 or more, so one mass stands for them only roughly.", "Holes, at Γ: the conductivity mass is 0.51, and α uses ⟨√m⟩² = 0.47, over 2 bands. Summed over the polar modes, α is 0.83, and with a mean phonon of 22 meV the length √(ħ/2mω) is 19.1 Å. The polaron is bound by 18.7 meV, and its mass is 0.60. With the band's anisotropy, the coupling adds to the polaron's mass, to first order, as α = 0.96 would in a round band. By direction and band, the masses run from about 0.18 to 1.1 or more, so one mass stands for them only roughly.", "Each band within 0.12 eV of an edge is calculated out to 0.4 Å⁻¹ from it, and interpolated smoothly between the calculated directions. The conductivity mass is from the carriers' mean squared speed in those bands, by Boltzmann's weights. Their kT is set to two fifths of the phonons' energy, so that a parabolic band's current would be carried at that energy.", "For the coupling and the range of masses, a band is taken as a parabola in each direction, which understates α and the polaron's mass where it flattens further out. Where it doesn't reach the phonons' energy, the parabola is fitted where it comes nearest to that, and is rough. In the coupling, a split-off band counts by its Boltzmann factor at 300 K, or is left out if it's over 0.04 eV away and flat in some direction. A polaron's mass is the conductivity mass times the factor that Feynman's whole solution gives for the ellipsoid that best fits its band.", "With so narrow a calculated gap, ε∞ and a light band's mass can be far off, and the polarons' values with them."]}, "run_times": {"this_property": ["r²SCAN DFPT Γ-point phonons, permittivity and Born charges with their ground state (16 atoms, 112 k-points, further k-points of its own for the field's response): 10 min on 16 vCPUs (AMD EPYC).", "r²SCAN single point with band energies (16 atoms, 60 k-points, bands at 105 k-points): 21 s on 16 vCPUs (AMD EPYC).", "Together these used 2.9 vCPU-hours."]}}